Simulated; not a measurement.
{"material": "amorphous Hf₅₈Ti₃₃Si₉ oxide", "family": "amorphous high-κ oxides", "design": {"base": "Hf", "second": "Si", "second_percent": 9, "third": "Ti", "third_percent": 33, "fourth": null, "fourth_percent": 0, "nitrogen": 0}, "nominal_atomic_percent": {"Hf": 19.33, "O": 66.67, "Si": 3.0, "Ti": 11.0}, "method": "One cell of this glass, which learned potentials quenched from the melt and DFT then relaxed. One cell's values scatter about the glass's. Springs kept the hot anions from pairing. So fast a quench leaves more disorder than a real glass has, and the composition may really crystallise or unmix. VASP then calculated the cells in r²SCAN+rVV10 at one k-point, without spin. A cell counts as relaxed if no force is over 0.15 eV/Å. A learned potential proposes how the ions follow a strain or a field, and directions in which it slides are pinned. That can leave one cell's modulus a fifth too high. The moduli are Voigt's averages, an upper bound. Neighbours are counted within 1.32 times the cation's usual distance to its three nearest anions, and their means are over the cations. The mean bond length averages each kind of bond's median. The formation energy is from the elements' crystals and molecules, whose runs had their own cutoff and k-meshes, with no correction. The electrons' responses are plain r²SCAN's. The spectrum is of independent electrons on a finer mesh, with the empty bands raised by HSE06's shift. Tauc's line is fitted where α is 30,000 to 200,000 per cm, and no gap is given where it ends well below the cells' lowest transitions. The index is at 633 nm, from ε∞ in a finite field, with that spectrum's dispersion.", "check_against_measurements": {"summary": "Against measurements on dense films and bulk glasses of oxides and oxynitrides, this method's mean error, and its root-mean-square error in a change, were: density 1% low and 5% (45 cases); Young's modulus 18% low and 21% (29 cases); index 1% high and 3% (34 cases); dielectric constant κ 3% low and 37% (76 cases); Tauc gap 13% low and 23% (31 cases, and 1 with no value). Over amorphous materials of all sorts, they were 1% high and 2% for 50 bond lengths, and 1% high and 13% for 53 coordination numbers. No formation energy or thermal conductivity was compared.", "properties": {"density": {"bar": "met", "least_change_taken_as_resolved": "12%"}, "Young's modulus": {"bar": "missed, with an error in a change of 21% (23% among films), against a bar of 11% and 64% for predicting no change", "least_change_taken_as_resolved": "26%"}, "refractive index": {"bar": "missed, with an error in a change of 4.1% among films, against a bar of 3.5% and 19% for predicting no change", "least_change_taken_as_resolved": "7%"}, "dielectric constant κ": {"bar": "missed, with an error in a change of 37% (45% among films), against a bar of 15% and 90% for predicting no change", "least_change_taken_as_resolved": "57%"}, "Tauc gap": {"bar": "missed, with an error in a change of 23%, against a bar of 9% and 39% for predicting no change", "least_change_taken_as_resolved": "26%"}, "mean bond length": {"bar": "missed, with an error in a change of 2.7% among films, against a bar of 2% and 22% for predicting no change", "least_change_taken_as_resolved": "4%"}, "mean coordination number": {"bar": "missed, with an error in a change of 13% (15% among films), against a bar of 10% and 69% for predicting no change", "least_change_taken_as_resolved": "17%"}}}, "atoms_in_the_cell": {"Hf": 19, "O": 66, "Si": 3, "Ti": 11}, "density_g_per_cm3": 6.999, "youngs_modulus_gpa": 129.826, "mean_coordination": 5.727, "mean_bond_length_angstrom": 2.018, "formation_energy_ev_per_atom": -3.504, "static_dielectric_constant": 19.365, "refractive_index": 2.123, "tauc_gap_ev": 4.332, "bulk_modulus_gpa": 117.883, "shear_modulus_gpa": 49.309, "electronic_dielectric_constant": 4.335, "hse06_gap_between_levels_at_gamma_ev": 4.254, "failures": [], "structure_from_the_learned_potential": {"cubic_cell_side_angstrom": 10.641, "positions_angstrom": {"Hf": [[3.27, 10.407, 7.872], [5.72, 2.261, 9.954], [0.163, 0.478, 9.269], [2.945, 4.128, 4.823], [3.779, 7.808, 1.091], [1.849, 7.128, 5.883], [9.45, 8.569, 7.299], [5.886, 5.461, 3.08], [6.556, 9.142, 9.794], [8.943, 7.495, 4.388], [8.03, 3.941, 5.288], [0.682, 1.648, 2.415], [8.051, 0.573, 0.886], [8.646, 0.474, 4.128], [5.234, 5.603, 9.873], [3.256, 3.345, 8.003], [3.257, 3.771, 1.339], [0.305, 1.845, 6.294], [5.121, 5.763, 6.54]], "O": [[10.512, 7.846, 5.716], [3.771, 9.846, 1.061], [4.904, 7.369, 2.806], [6.954, 1.798, 8.214], [10.03, 3.477, 5.446], [3.845, 5.718, 0.762], [2.062, 2.859, 6.23], [0.45, 6.89, 10.339], [4.7, 2.003, 3.889], [3.571, 6.107, 5.406], [9.099, 5.468, 4.273], [10.339, 8.324, 3.033], [7.354, 9.103, 1.142], [9.216, 10.458, 6.229], [0.635, 5.655, 2.542], [9.754, 4.273, 9.736], [9.575, 6.722, 8.117], [5.541, 7.598, 10.64], [6.491, 5.37, 5.126], [4.093, 3.588, 10.086], [7.827, 1.867, 5.436], [6.559, 4.137, 9.395], [9.102, 10.46, 10.069], [8.029, 4.125, 7.258], [7.289, 7.082, 3.147], [5.388, 7.889, 5.471], [5.011, 9.939, 3.505], [5.96, 6.978, 7.97], [2.189, 0.377, 3.489], [2.239, 0.121, 9.74], [4.06, 5.257, 8.272], [5.096, 9.455, 8.316], [6.397, 10.333, 6.076], [2.483, 8.593, 7.313], [7.88, 7.32, 9.915], [1.456, 4.177, 0.584], [1.395, 3.182, 8.793], [1.568, 6.286, 7.706], [9.639, 1.857, 8.044], [4.083, 4.552, 3.12], [6.8, 3.595, 3.438], [4.409, 3.821, 6.279], [1.317, 5.306, 4.993], [10.633, 1.032, 4.45], [1.795, 3.235, 3.317], [1.132, 10.385, 1.369], [9.125, 6.513, 1.223], [2.99, 7.804, 9.879], [3.652, 0.291, 6.027], [2.243, 8.58, 4.465], [6.51, 5.542, 1.172], [1.933, 7.94, 1.911], [0.133, 1.98, 0.127], [7.063, 1.112, 2.785], [9.955, 3.14, 2.72], [6.161, 0.326, 10.492], [9.508, 0.52, 2.297], [7.918, 7.799, 6.119], [0.211, 9.081, 8.682], [7.857, 9.292, 3.97], [7.805, 2.324, 10.574], [5.307, 2.658, 1.422], [2.66, 1.738, 1.216], [1.282, 0.55, 7.485], [7.687, 9.458, 8.089], [4.206, 1.644, 8.485]], "Si": [[2.569, 0.187, 0.694], [0.537, 3.454, 10.136], [5.962, 2.303, 2.88]], "Ti": [[0.264, 7.026, 1.622], [6.249, 8.585, 6.941], [7.611, 0.622, 6.946], [1.371, 9.253, 3.119], [8.247, 3.154, 8.767], [9.442, 6.229, 9.772], [1.591, 7.663, 8.826], [7.433, 7.212, 1.13], [3.832, 0.431, 4.294], [6.008, 8.536, 3.844], [0.021, 4.38, 3.795]]}}, "structure_relaxed_by_dft": {"cubic_cell_side_angstrom": 10.627, "positions_angstrom": {"Hf": [[3.268, 10.394, 7.868], [5.7, 2.261, 9.943], [0.172, 0.468, 9.266], [2.941, 4.12, 4.817], [3.773, 7.785, 1.106], [1.848, 7.116, 5.874], [9.444, 8.571, 7.282], [5.889, 5.448, 3.078], [6.551, 9.144, 9.773], [8.934, 7.482, 4.382], [8.021, 3.934, 5.282], [0.677, 1.651, 2.412], [8.047, 0.575, 0.885], [8.641, 0.477, 4.122], [5.223, 5.614, 9.852], [3.25, 3.351, 7.993], [3.259, 3.774, 1.338], [0.295, 1.849, 6.302], [5.128, 5.744, 6.538]], "O": [[10.505, 7.847, 5.703], [3.774, 9.822, 1.068], [4.897, 7.355, 2.813], [6.935, 1.793, 8.201], [10.019, 3.478, 5.44], [3.833, 5.716, 0.764], [2.061, 2.858, 6.224], [0.438, 6.885, 10.315], [4.692, 2.004, 3.889], [3.571, 6.095, 5.414], [9.082, 5.461, 4.261], [10.318, 8.301, 3.025], [7.345, 9.104, 1.155], [9.213, 10.458, 6.219], [0.656, 5.642, 2.532], [9.741, 4.261, 9.712], [9.554, 6.714, 8.096], [5.544, 7.603, 0.019], [6.489, 5.361, 5.113], [4.083, 3.592, 10.064], [7.814, 1.869, 5.421], [6.54, 4.136, 9.377], [9.076, 10.433, 10.041], [7.992, 4.118, 7.249], [7.278, 7.069, 3.144], [5.386, 7.866, 5.471], [5.006, 9.933, 3.51], [5.953, 6.966, 7.983], [2.184, 0.37, 3.469], [2.246, 0.105, 9.73], [4.042, 5.258, 8.256], [5.087, 9.442, 8.313], [6.383, 10.308, 6.068], [2.48, 8.576, 7.294], [7.874, 7.327, 9.908], [1.457, 4.177, 0.573], [1.383, 3.149, 8.776], [1.555, 6.265, 7.692], [9.619, 1.852, 8.045], [4.082, 4.552, 3.122], [6.802, 3.586, 3.425], [4.417, 3.807, 6.27], [1.311, 5.303, 4.983], [10.626, 1.047, 4.447], [1.793, 3.229, 3.314], [1.128, 10.372, 1.359], [9.11, 6.501, 1.224], [3.016, 7.766, 9.854], [3.648, 0.285, 6.018], [2.256, 8.568, 4.452], [6.488, 5.542, 1.163], [1.915, 7.94, 1.891], [0.127, 1.974, 0.141], [7.059, 1.106, 2.781], [9.928, 3.133, 2.725], [6.16, 0.339, 10.482], [9.506, 0.507, 2.294], [7.909, 7.791, 6.111], [0.217, 9.067, 8.668], [7.853, 9.275, 3.973], [7.79, 2.328, 10.551], [5.295, 2.657, 1.419], [2.661, 1.742, 1.213], [1.28, 0.546, 7.484], [7.681, 9.441, 8.069], [4.193, 1.641, 8.476]], "Si": [[2.576, 0.188, 0.701], [0.531, 3.445, 10.122], [5.955, 2.296, 2.875]], "Ti": [[0.25, 7.01, 1.612], [6.244, 8.562, 6.933], [7.593, 0.624, 6.936], [1.362, 9.24, 3.119], [8.23, 3.148, 8.764], [9.422, 6.222, 9.75], [1.604, 7.647, 8.81], [7.41, 7.217, 1.13], [3.818, 0.433, 4.286], [6.004, 8.531, 3.843], [0.02, 4.384, 3.788]]}}, "run_times": ["melt and quench on the learned potential PET-MAD-S 1.6 (with VASP's single points, to correct its pressure), 6 runs (99 to 102 atoms): 7,117 to 8,362 s each on 4 vCPUs (AMD EPYC).", "r²SCAN+rVV10 relaxation in VASP, 6 runs (99 to 102 atoms): 370 to 2,966 s each on 16 vCPUs (AMD EPYC, Intel Xeon).", "r²SCAN response to a field in VASP, 4 runs (99 to 102 atoms): 1,689 to 2,673 s each on 16 vCPUs (AMD EPYC, Intel Xeon).", "r²SCAN+rVV10 force constants in VASP, 4 runs (99 to 102 atoms): 881 to 2,260 s each on 16 vCPUs (AMD EPYC, Intel Xeon).", "r²SCAN+rVV10 elastic constants in VASP, 6 runs (99 to 102 atoms): 1,069 to 3,431 s each on 16 vCPUs (AMD EPYC, Intel Xeon).", "HSE06 levels in VASP, 4 runs (99 to 102 atoms): 187 to 385 s each on 16 vCPUs (AMD EPYC, Intel Xeon).", "r²SCAN optical spectrum in VASP, 4 runs (99 to 102 atoms): 658 to 1,050 s each on 16 vCPUs (AMD EPYC, Intel Xeon)."]}